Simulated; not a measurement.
{"reaction": "AlH2Me → AlH + CH4", "what": "Reductive elimination of H–Me from dihydrido(methyl)aluminium, in the gas", "ligands": {"Me": "methyl"}, "about": "Each species is calculated as one uncharged molecule in vacuum, in its lowest form found, whatever its form in a real solid, liquid or vapour. Molecules are chosen to fill series, and some have never been made.", "series": ["Reductive elimination of H–Me from MH2Me, in the gas", "Reductive elimination of H–X from AlH2X, in the gas"], "method": {"program": "The DFT code, in Gaussian basis sets, with all electrons and scalar relativity (X2C).", "structures": "Shapes, conformers and spins were searched with the learned potential OrbMol-v2. The lowest few of each spin were then relaxed in PBE0-D3(BJ), which also gave the harmonic vibrations. That used x2c-TZVPPall on C and H, and the energies' basis on other atoms.", "energies": "Single points on those structures, each with a search for lower electronic states, in x2c-TZVPPall (quadruple zeta from K on) with added diffuse functions, and with no counterpoise correction. Open shells are unrestricted, and so is a singlet where that lowers it. Each species has the spin that is lowest in ωB97M-V, which is the main method. ωB97M(2) is a double hybrid.", "CCSD(T)": "On restricted Hartree–Fock orbitals, in x2c-TZVPPall, plus MP2's change on going to x2c-QZVPPall with added diffuse functions. Hf to Hg instead have cc-pwCVTZ-PP and cc-pwCVQZ-PP, with core potentials. The valence is correlated, with any shells just under it, and the rest is frozen. It isn't extrapolated to a complete basis.", "thermal_terms": "An ideal gas at 1 bar, of rigid rotors with PBE0-D3(BJ)'s unscaled harmonic vibrations. The entropy of modes under about 100 cm⁻¹ is damped by Grimme's formula. Only one conformer counts, so entropies and free energies of floppy molecules are rough. All the methods share these terms, and the spin–orbit shift.", "charges_and_bond_orders": "Intrinsic charges and spin populations come from the DFT code's own form of intrinsic atomic orbitals, and bond orders are Wiberg–Mayer indices in similar orbitals.", "spin_orbit_coupling": "Only degenerate radicals' first-order lowering is counted, from their PBE0 orbitals, or for a free atom from the DFT code's built-in PBE atom."}, "check_against_measurements": "This reaction counts as unchecked, as the check had too few cases like it. On 16 measured enthalpies of reductive elimination (of H2, CH4, SiH4 or a halogen, mostly from groups 13 and 14), ωB97M-V is off by a mean of 11 kJ/mol (3.7%), and passes the marks that were set beforehand.", "check_of_the_search": "Of 139 random reactions that were searched again, with 2.5 times the effort and other random starts, 0 of 263 species and 2 of 32 saddles came out over 4 kJ/mol lower. The largest fall in a barrier was 41 kJ/mol (13%). The reaction enthalpies moved by a mean of 0.1 kJ/mol (0.04%). That leaves out 1 whose repeat hadn't ended.", "products_less_reactants": {"enthalpy_at_298_K_kJ_per_mol": {"ωB97M-V": 107.8, "PBE0-D3(BJ)": 115.6, "r²SCAN-D4": 130.0, "ωB97M(2)": 107.8, "CCSD(T)": 106.0}, "agreement": "The 5 values agree on its sign. They span 24 kJ/mol, or 22% of ωB97M-V's.", "its_parts_kJ_per_mol": {"ωB97M-V electronic energy": 102.1, "spin–orbit shift": 0.0, "PBE0-D3(BJ) zero-point energy": 2.0, "heating to 298 K": 3.7}, "PBE0-D3(BJ)_entropy_at_298_K_J_per_mol_K": 102, "ωB97M-V_Gibbs_energy_at_1_bar_kJ_per_mol": {"298 K": 77, "500 K": 56, "700 K": 36}, "D3(BJ)_dispersion's_part_of_PBE0's_value_kJ_per_mol": 3.5}, "barrier": {"path": "One step, in the reactant's spin, in which a hydrogen moves from the centre to the ligand, which leaves. No other mechanism was searched, and one may be faster.", "search": "It's the lowest found in 16 tries with the learned potential OrbMol-v2, refined in PBE0-D3(BJ). It was followed downhill to both sides in PBE0-D3(BJ) too.", "check_against_measurements": "This reaction counts as unchecked, as the check had too few cases like it. A check on 9 measured activation energies (of β-hydride elimination from alkyls of B, Al and Ga, and of the decay of SiH4, Si2H6 and GeH4) missed its marks, as only 5 gave a saddle in PBE0. With ωB97M-V added for such saddles, 9 of the same cases give one, and ωB97M-V is off by a mean of 10 kJ/mol (6.3%), and most on Si2H6, whose saddle lies under its products. Its changes between like molecules are 83% off, and too few are clear for a verdict.", "from_the_separate_reactants_to_the_saddle_without_tunnelling": {"enthalpy_at_298_K_kJ_per_mol": {"ωB97M-V": 312.1, "PBE0-D3(BJ)": 292.1, "r²SCAN-D4": 286.1, "ωB97M(2)": 318.7, "CCSD(T)": 304.4}, "agreement": "The 5 values agree on its sign. They span 33 kJ/mol, or 10% of ωB97M-V's.", "its_parts_kJ_per_mol": {"ωB97M-V electronic energy": 317.9, "spin–orbit shift": 0.0, "PBE0-D3(BJ) zero-point energy": -5.6, "heating to 298 K": -0.2}, "PBE0-D3(BJ)_entropy_at_298_K_J_per_mol_K": 1, "ωB97M-V_Gibbs_energy_at_1_bar_kJ_per_mol": {"298 K": 312, "500 K": 311, "700 K": 310}, "D3(BJ)_dispersion's_part_of_PBE0's_value_kJ_per_mol": -0.4}, "saddle_in_PBE0-D3(BJ)": {"imaginary_wavenumber_cm⁻¹": 1316, "breaking": [{"bond": "Al–H", "length_Å": 1.576, "order": 0.77}, {"bond": "Al–C", "length_Å": 2.245, "order": 0.78}], "forming": [{"bond": "C–H", "length_Å": 1.718, "order": 0.2}], "moving_hydrogen's_intrinsic_charge_e": 0.02, "centre's_intrinsic_charge_e": 0.41, "atoms_Å": "Al 0.000 0.000 0.000; H -0.008 0.085 -1.577; H 0.962 0.191 1.233; C 2.168 0.580 0.072; H 2.613 -0.196 -0.556; H 2.144 1.537 -0.456; H 2.756 0.687 0.983"}}, "rates": {"method": "Transition-state theory for this one path, with no tunnelling or recrossing. It's capped where the step or its reverse would outrun the collisions of hard spheres 5 Å across. It's the forward rate alone, in the high-pressure limit, so a small molecule at a reactor's pressure can be far slower, and a surface far faster. The rates aren't checked against measurements, and an error of 10 kJ/mol changes one 8-fold at 300 °C. The methods share their entropies, whose error can be tenfold too, and isn't in the spread.", "200 °C": {"log10_of_the_rate_per_s": {"ωB97M-V": -21.3, "PBE0-D3(BJ)": -19.1, "r²SCAN-D4": -18.5, "ωB97M(2)": -22.1, "CCSD(T)": -20.5}, "spread_across_methods_in_powers_of_ten": 3.6, "in_ωB97M-V": {"set_by": "the saddle", "ΔH_kJ_per_mol": 312, "log10_of_the_prefactor_of_exp(−ΔH/RT)_per_s": 13.1}}, "300 °C": {"log10_of_the_rate_per_s": {"ωB97M-V": -15.2, "PBE0-D3(BJ)": -13.4, "r²SCAN-D4": -12.9, "ωB97M(2)": -15.8, "CCSD(T)": -14.5}, "spread_across_methods_in_powers_of_ten": 3.0, "in_ωB97M-V": {"set_by": "the saddle", "ΔH_kJ_per_mol": 311, "log10_of_the_prefactor_of_exp(−ΔH/RT)_per_s": 13.2}}, "400 °C": {"log10_of_the_rate_per_s": {"ωB97M-V": -10.9, "PBE0-D3(BJ)": -9.4, "r²SCAN-D4": -8.9, "ωB97M(2)": -11.4, "CCSD(T)": -10.3}, "spread_across_methods_in_powers_of_ten": 2.5, "in_ωB97M-V": {"set_by": "the saddle", "ΔH_kJ_per_mol": 311, "log10_of_the_prefactor_of_exp(−ΔH/RT)_per_s": 13.2}}}, "species": [{"species": "AlH2Me", "name": "dihydrido(methyl)aluminium", "formula": "CH5Al", "spin": "singlet", "starts_relaxed": {"by the learned potential": 24, "by DFT, until clearly higher": 3}, "in_PBE0-D3(BJ)": {"bonds_to_the_centre": [{"ligand": "H", "count": 2, "distances_Å": {"Al–H": 1.589}, "bond_order": 0.91, "relaxed_force_constant_N_per_m": 207, "ligand's_intrinsic_charge_e": -0.24}, {"ligand": "Me", "count": 1, "distances_Å": {"Al–C": 1.949}, "bond_order": 0.86, "relaxed_force_constant_N_per_m": 232, "ligand's_intrinsic_charge_e": -0.38}], "angles_degrees": {"C–Al–H": [120, 121], "H–Al–H": [119]}, "centre's_charge_e": {"intrinsic": 0.86, "Bader": 2.25}, "dipole_moment_D": 0.75, "highest_filled_level_eV": -8.09, "orbital_gap_eV": 6.76, "zero_point_energy_kJ_per_mol": 125.3, "entropy_at_298_K_J_per_mol_K": 272, "strongest_harmonic_infrared_bands_[cm⁻¹,km/mol]": [[464, 53], [709, 197], [749, 98], [797, 271], [1903, 422]], "atoms_Å": "Al 0.000 0.000 0.000; H -0.829 -0.392 -1.297; H -0.745 0.030 1.403; C 1.886 0.470 -0.143; H 2.400 -0.112 -0.913; H 1.979 1.522 -0.436; H 2.426 0.353 0.799"}}, {"species": "AlH", "name": "aluminium monohydride", "formula": "HAl", "spin": "singlet", "spins_tried": ["singlet", "triplet"], "starts_relaxed": {"by the learned potential": 14, "by DFT, until clearly higher": 2}, "in_PBE0-D3(BJ)": {"bonds_to_the_centre": [{"ligand": "H", "count": 1, "distances_Å": {"Al–H": 1.665}, "bond_order": 0.94, "relaxed_force_constant_N_per_m": 153, "ligand's_intrinsic_charge_e": -0.26}], "centre's_charge_e": {"intrinsic": 0.26, "Bader": 0.78}, "dipole_moment_D": 0.12, "highest_filled_level_eV": -5.83, "orbital_gap_eV": 4.01, "zero_point_energy_kJ_per_mol": 9.8, "entropy_at_298_K_J_per_mol_K": 188, "strongest_harmonic_infrared_bands_[cm⁻¹,km/mol]": [[1635, 704]], "atoms_Å": "Al 0.000 0.000 0.000; H -1.273 0.524 0.938"}}, {"species": "CH4", "name": "methane", "formula": "CH4", "smiles": "C", "spin": "singlet"}], "run_times": ["search over shapes, conformers and spins, with the learned potential OrbMol-v2, 3 runs (2 to 7 atoms): 13 to 17 s each on 4 vCPUs (AMD EPYC, Intel Xeon).", "PBE0-D3(BJ) relaxations and vibrations, in the DFT code, 3 runs (2 to 7 atoms): 7 to 26 s each on 4 vCPUs (AMD EPYC).", "single points in four functionals, with PBE0's charges and bond orders, in the DFT code, 4 runs (2 to 7 atoms): 14 to 48 s each on 4 vCPUs (AMD EPYC).", "CCSD(T) in a triple-zeta basis, and MP2 in a quadruple-zeta one, in the DFT code, 4 runs (2 to 7 atoms): 5 to 18 s each on 4 vCPUs (AMD EPYC).", "search for the saddle point, with the learned potential OrbMol-v2 (7 atoms): 53 s on 4 vCPUs (Intel Xeon).", "PBE0-D3(BJ) saddle search and vibrations, in the DFT code (7 atoms): 60 s on 4 vCPUs (AMD EPYC)."]}